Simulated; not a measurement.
{"formula": "Ba(AsF6)2", "space_group": "P1", "property": "second-order optical susceptibility", "method": {"name": "r²SCAN perturbation theory to third order, for the electrons at low frequency with the ions held, on the structure from r²SCAN+rVV10", "program": "The DFT code, with our own scripts for the figures over directions", "known_error": "In our tests on 17 crystals with gaps over 1.5 eV in r²SCAN, a main entry was typically 15% from the one measured with infrared light and at worst 3 times it, in NaNO₂, and small entries were far rougher."}, "notes": ["The response has local fields but no excitons, and keeps r²SCAN's own gap, which is about 6.5 eV on its k-mesh, though a mesh can miss the band edges.", "d is half of χ⁽²⁾, in Voigt's notation with x along a and y in the plane of a and b. Symmetry, and Kleinman's at low frequency, gives the entries that aren't listed, and all change sign in the inverted crystal.", "A powder's d is Kurtz and Perry's root mean square over orientations, which ignores phase matching. The largest d is a size, without its sign.", "Miller's ratio is the powder's d over the cube of the mean linear susceptibility.", "A direction in square brackets is a lattice vector's.", "The remaining notes are on the crystal's structure and ground state.", "The gap of a halide in r²SCAN+rVV10 is typically 25 to 35% too narrow, by our tests."], "caution": "The crystal's structure or ground state is in some doubt; see the notes after the results.", "structure": {"cell": {"a": 4.907, "b": 5.307, "c": 9.508, "alpha": 89.7, "beta": 104.37, "gamma": 117.48}, "sites": [["Ba", "1a", 0, 0, 0], ["As", "1a", 0.2495, 0.5433, 0.7354], ["As", "1a", 0.3627, 0.6747, 0.2629], ["F", "1a", 0.0426, 0.512, 0.0935], ["F", "1a", 0.3313, 0.8524, 0.8504], ["F", "1a", 0.1953, 0.2412, 0.6461], ["F", "1a", 0.1375, 0.4071, 0.348], ["F", "1a", 0.1862, 0.8836, 0.2862], ["F", "1a", 0.6294, 0.7476, 0.7139], ["F", "1a", 0.4489, 0.4612, 0.9035], ["F", "1a", 0.562, -0.0669, 0.1511], ["F", "1a", 0.5146, 0.4653, 0.2059], ["F", "1a", 0.676, 0.8453, 0.4116], ["F", "1a", 1.0668, 0.6446, 0.5895], ["F", "1a", 0.9018, 0.3549, 0.7907]], "relaxed_in": "r²SCAN+rVV10", "starting_structure": "a guess, made by putting other elements into another crystal's structure, and relaxing or resizing it with learned potentials"}, "values": {"powder_d_pm_per_V": 0.25, "largest_d_with_pump_and_harmonic_polarised_alike_pm_per_V": 0.4, "light_polarised_for_that_d": "along [120]", "d_pm_per_V": {"d22": 0.4, "d16": -0.27, "d14": -0.15, "d23": -0.02, "d33": 0.02, "d32": 0.01, "d13": -0.01, "d11": -0.01, "d31": -0.01, "d12": 0.0}, "refractive_indices_for_light_polarised": {"at θ = 42° from z and φ = 174° from x": 1.423, "at θ = 48° from z and φ = 6° from x": 1.429, "at θ = 84° from z and φ = −89° from x": 1.436}, "miller_ratio_pm_per_V": 0.218}, "ground_state": {"method": "r²SCAN+rVV10", "program": "dft", "energy_above_hull_meV_per_atom": 0, "magnetic_order": "none"}, "notes_on_the_results": {"notes": ["The remaining notes are on the crystal's structure and ground state.", "The crystal's relaxation moved far from the starting structure."]}, "run_times": {"this_property": ["r²SCAN DFPT Raman tensors and χ⁽²⁾ with their ground state (15 atoms, 24 k-points, 32-point k-mesh for the density and further k-points of its own for the field's response): 39 s on 16 vCPUs (Intel Xeon)."]}}